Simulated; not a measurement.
{"material": "NiAl(110) on BN(0001) (layered boron nitride structure)", "family": "metal films on covalent crystals", "design": {"metal": "NiAl(110)", "substrate": "hBN(0001)"}, "interface": "NiAl(110) on BN(0001) (layered boron nitride structure)", "metal_structure": "caesium chloride", "model": "A clean film on a clean face, at 0 K. It is strained to a common cell with at least six of its atoms to a layer, and never to a smaller one or a multiple of that, even where the two lattices match, so it usually meets the face at many different sites. The work of adhesion is the work to part them, or twice the metal's surface energy if that is less. The contact angle follows from it by the Young–Dupré equation.", "method": "r²SCAN+rVV10 with PAW at 450 eV, in the DFT code. The learned potential PET-MAD searched for the face's reconstruction and the film's placing, and DFT relaxed the lowest that it found, with the ceramic's lower half held and the film's outer layers rigid. There is no dipole correction. Each material's crystal and surface energy, and an insulator's band edges, were calculated once beforehand, and aren't among this design's timed runs.", "check_against_measurements": {"summary": "This method failed its check. The work of adhesion was compared with published wetting, mostly read at second hand. Nearly all is of liquid drops, whose works were divided by 0.78, the median ratio of the liquids' measured tensions to the calculated surface energies. On 27 pairs, changes were 0.65 J/m² off, where 0.45 was allowed and predicting none gives 0.61, and the values were 0.7 J/m² too high on average, perhaps because the measured faces were oxidised. Changes of metal on one crystal were 0.44 off, against 0.70, and changes of crystal 0.92, against 0.36. The angle was not scored, and the height and the barrier are unchecked. Only six of the listed crystals were compared, and no film of Sb, Bi or a compound.", "properties": {}}, "warnings": ["The film is perfectly ordered, and none of its elements is let gather at a face. Its contact angle is only formal."], "work_of_adhesion_J_per_m2": 0.34, "work_to_part_J_per_m2": 0.34, "work_to_part_before_sides_relax_J_per_m2": 0.36, "work_to_part_by_PET_MAD_J_per_m2": 0.04, "given_back_as_sides_relax_J_per_m2": {"film": 0.0, "ceramic": 0.02}, "contact_angle_degrees": 146, "metal_surface_energy_J_per_m2": 2.0, "ceramic_surface_energy_mean_of_both_faces_J_per_m2": 0.2, "first_layer_above_highest_ceramic_atom_angstrom": 3.8, "first_layer_to_nearest_ceramic_atom": {"Al–B": {"least_angstrom": 3.76, "mean_angstrom": 3.84, "film_atoms": 7, "film_atoms_near_the_least": 7, "near_means_within_angstrom": 0.35}, "Al–N": {"least_angstrom": 3.72, "mean_angstrom": 3.83, "film_atoms": 7, "film_atoms_near_the_least": 7, "near_means_within_angstrom": 0.35}, "Ni–B": {"least_angstrom": 3.93, "mean_angstrom": 4.03, "film_atoms": 7, "film_atoms_near_the_least": 7, "near_means_within_angstrom": 0.35}, "Ni–N": {"least_angstrom": 3.92, "mean_angstrom": 4.03, "film_atoms": 7, "film_atoms_near_the_least": 7, "near_means_within_angstrom": 0.35}}, "in_the_top_angstrom_of_a_cell_of_the_bare_face": "1 N and 1 B", "area_angstrom2": 81.2, "film_principal_strains": [0.0636, -0.0551], "angle_as_laid_between_film_shortest_in_plane_bond_and_face_shortest_repeat_degrees": 10.2, "k_mesh": [4, 2, 1], "electron_barrier_with_HSE06_edges_eV": 3.66, "ceramic_HSE06_gap_on_its_mesh_eV": 5.73, "barrier_range_over_the_middle_atoms_eV": 0.07, "barrier_definition": "The bulk's HSE06 conduction edge, lined up on the electrostatic potential at the slab's middle atoms, less the slab's r²SCAN+rVV10 Fermi level. The range is the span of those atoms' line-ups. That span is between single sites of a thin, relaxed slab, and isn't the mean's error. In 173 test designs the innermost atoms alone moved the mean by at most about 0.25 eV.", "bulk_HSE06_and_r2SCAN_edges_seconds_on_16_CPUs": 17, "crystals": ["NiAl is indexed in Pm-3m, with a = 2.857 Å, as DFT relaxed it. It started from the Crystallography Open Database's entry 9008802, which PET-MAD relaxed first."], "structure_relaxed_by_PET_MAD": {"cell_angstrom": [[-1.25, 6.497, 0.0], [-12.503, 0.0, 0.0], [0.0, 0.0, 31.706]], "elements": ["B", "B", "B", "B", "B", "B", "B", "B", "B", "B", "B", "B", "B", "B", "B", "N", "N", "N", "N", "N", "N", "N", "N", "N", "N", "N", "N", "N", "N", "N", "B", "B", "B", "B", "B", "B", "B", "B", "B", "B", "B", "B", "B", "B", "B", "N", "N", "N", "N", "N", "N", "N", "N", "N", "N", "N", "N", "N", "N", "N", "B", "B", "B", "B", "B", "B", "B", "B", "B", "B", "B", "B", "B", "B", "B", "N", "N", "N", "N", "N", "N", "N", "N", "N", "N", "N", "N", "N", "N", "N", "B", "B", "B", "B", "B", "B", "B", "B", "B", "B", "B", "B", "B", "B", "B", "N", "N", "N", "N", "N", "N", "N", "N", "N", "N", "N", "N", "N", "N", "N", "Al", "Al", "Al", "Al", "Al", "Al", "Al", "Ni", "Ni", "Ni", "Ni", "Ni", "Ni", "Ni", "Al", "Al", "Al", "Al", "Al", "Al", "Al", "Ni", "Ni", "Ni", "Ni", "Ni", "Ni", "Ni", "Al", "Al", "Al", "Al", "Al", "Al", "Al", "Ni", "Ni", "Ni", "Ni", "Ni", "Ni", "Ni", "Al", "Al", "Al", "Al", "Al", "Al", "Al", "Ni", "Ni", "Ni", "Ni", "Ni", "Ni", "Ni"], "positions_angstrom": [[-8.742, 0.726, 5.502], [-9.992, 2.892, 5.502], [-11.242, 5.057, 5.502], [-6.241, 0.726, 5.502], [-7.491, 2.892, 5.502], [-8.742, 5.057, 5.502], [-3.741, 0.726, 5.502], [-4.991, 2.892, 5.502], [-6.241, 5.057, 5.502], [-1.24, 0.726, 5.502], [-2.49, 2.892, 5.502], [-3.741, 5.057, 5.502], [-11.242, 0.726, 5.502], [-12.492, 2.892, 5.502], [-1.24, 5.057, 5.502], [-9.992, 1.448, 5.5], [-11.242, 3.614, 5.5], [-12.492, 5.779, 5.5], [-7.491, 1.448, 5.5], [-8.742, 3.614, 5.5], [-9.992, 5.779, 5.5], [-4.991, 1.448, 5.5], [-6.241, 3.614, 5.5], [-7.491, 5.779, 5.5], [-2.49, 1.448, 5.5], [-3.741, 3.614, 5.5], [-4.991, 5.779, 5.5], [-12.492, 1.448, 5.5], [-1.24, 3.614, 5.5], [-2.49, 5.779, 5.5], [-10.002, 1.444, 8.813], [-11.252, 3.609, 8.813], [-12.503, 5.775, 8.813], [-7.502, 1.444, 8.813], [-8.752, 3.609, 8.813], [-10.002, 5.775, 8.813], [-5.001, 1.444, 8.813], [-6.251, 3.609, 8.813], [-7.502, 5.775, 8.813], [-2.5, 1.444, 8.813], [-3.751, 3.609, 8.813], [-5.001, 5.775, 8.813], [-12.503, 1.444, 8.813], [-1.25, 3.609, 8.813], [-2.5, 5.775, 8.813], [-8.752, 0.722, 8.813], [-10.002, 2.887, 8.813], [-11.252, 5.053, 8.813], [-6.251, 0.722, 8.813], [-7.502, 2.887, 8.813], [-8.752, 5.053, 8.813], [-3.751, 0.722, 8.813], [-5.001, 2.887, 8.813], [-6.251, 5.053, 8.813], [-1.25, 0.722, 8.813], [-2.5, 2.887, 8.813], [-3.751, 5.053, 8.813], [-11.252, 0.722, 8.813], [-12.502, 2.887, 8.813], [-1.25, 5.053, 8.813], [-8.751, 0.735, 12.37], [-10.001, 2.901, 12.369], [-11.251, 5.066, 12.368], [-6.25, 0.735, 12.375], [-7.501, 2.901, 12.37], [-8.751, 5.066, 12.369], [-3.75, 0.735, 12.379], [-5.0, 2.901, 12.378], [-6.25, 5.066, 12.376], [-1.249, 0.735, 12.37], [-2.5, 2.901, 12.375], [-3.75, 5.066, 12.375], [-11.252, 0.735, 12.368], [-12.502, 2.901, 12.368], [-1.25, 5.066, 12.367], [-10.002, 1.457, 12.368], [-11.252, 3.623, 12.368], [-12.502, 5.788, 12.364], [-7.501, 1.457, 12.368], [-8.751, 3.623, 12.367], [-10.002, 5.788, 12.367], [-5.001, 1.457, 12.378], [-6.251, 3.623, 12.374], [-7.501, 5.788, 12.371], [-2.5, 1.457, 12.375], [-3.75, 3.623, 12.376], [-5.0, 5.788, 12.377], [-12.502, 1.457, 12.366], [-1.25, 3.623, 12.368], [-2.5, 5.788, 12.369], [-9.997, 1.447, 15.779], [-11.247, 3.613, 15.772], [-12.498, 5.777, 15.784], [-7.497, 1.446, 15.809], [-8.747, 3.611, 15.793], [-9.997, 5.777, 15.778], [-4.996, 1.447, 15.835], [-6.247, 3.613, 15.823], [-7.497, 5.778, 15.825], [-2.495, 1.447, 15.831], [-3.746, 3.612, 15.821], [-4.996, 5.778, 15.832], [-12.497, 1.446, 15.812], [-1.245, 3.612, 15.798], [-2.496, 5.778, 15.819], [-8.747, 0.724, 15.782], [-9.998, 2.891, 15.766], [-11.247, 5.056, 15.759], [-6.247, 0.725, 15.827], [-7.497, 2.89, 15.808], [-8.747, 5.055, 15.792], [-3.746, 0.726, 15.838], [-4.996, 2.892, 15.827], [-6.246, 5.057, 15.824], [-1.245, 0.725, 15.827], [-2.496, 2.891, 15.807], [-3.746, 5.056, 15.817], [-11.247, 0.724, 15.794], [-12.498, 2.89, 15.788], [-1.246, 5.056, 15.792], [-8.043, 10.183, 20.058], [-8.938, 5.543, 20.063], [-11.083, 7.397, 20.064], [-14.115, 4.612, 20.066], [-13.222, 9.254, 20.062], [-16.257, 6.465, 20.059], [-5.902, 8.323, 20.06], [-4.202, 4.145, 20.232], [-6.346, 6.005, 20.226], [-8.488, 7.863, 20.226], [-11.523, 5.076, 20.238], [-10.628, 9.717, 20.228], [-13.666, 6.934, 20.215], [-15.813, 8.786, 20.229], [-5.278, 5.072, 22.156], [-7.42, 6.928, 22.156], [-9.564, 8.783, 22.157], [-12.604, 6.002, 22.156], [-10.454, 4.143, 22.159], [-14.741, 7.855, 22.153], [-16.885, 9.712, 22.158], [-6.974, 9.248, 22.186], [-7.868, 4.607, 22.187], [-10.01, 6.463, 22.186], [-14.293, 10.176, 22.187], [-12.154, 8.32, 22.188], [-15.189, 5.535, 22.188], [-4.83, 7.391, 22.186], [-8.044, 10.176, 24.186], [-8.937, 5.535, 24.186], [-11.08, 7.391, 24.186], [-14.117, 4.607, 24.186], [-13.224, 9.247, 24.186], [-16.26, 6.463, 24.186], [-5.901, 8.319, 24.186], [-4.204, 4.143, 24.186], [-6.347, 5.999, 24.186], [-8.49, 7.855, 24.186], [-11.527, 5.071, 24.186], [-10.634, 9.712, 24.186], [-13.67, 6.927, 24.186], [-15.813, 8.783, 24.186], [-5.276, 5.071, 26.206], [-7.419, 6.927, 26.206], [-9.562, 8.783, 26.206], [-12.598, 5.999, 26.206], [-10.455, 4.143, 26.206], [-14.742, 7.855, 26.206], [-16.885, 9.712, 26.206], [-6.972, 9.247, 26.206], [-7.865, 4.607, 26.206], [-10.009, 6.463, 26.206], [-14.295, 10.176, 26.206], [-12.152, 8.319, 26.206], [-15.188, 5.535, 26.206], [-4.829, 7.391, 26.206]]}, "structure_relaxed_by_DFT": {"cell_angstrom": [[-1.25, 6.497, 0.0], [-12.503, 0.0, 0.0], [0.0, 0.0, 31.706]], "elements": ["B", "B", "B", "B", "B", "B", "B", "B", "B", "B", "B", "B", "B", "B", "B", "N", "N", "N", "N", "N", "N", "N", "N", "N", "N", "N", "N", "N", "N", "N", "B", "B", "B", "B", "B", "B", "B", "B", "B", "B", "B", "B", "B", "B", "B", "N", "N", "N", "N", "N", "N", "N", "N", "N", "N", "N", "N", "N", "N", "N", "B", "B", "B", "B", "B", "B", "B", "B", "B", "B", "B", "B", "B", "B", "B", "N", "N", "N", "N", "N", "N", "N", "N", "N", "N", "N", "N", "N", "N", "N", "B", "B", "B", "B", "B", "B", "B", "B", "B", "B", "B", "B", "B", "B", "B", "N", "N", "N", "N", "N", "N", "N", "N", "N", "N", "N", "N", "N", "N", "N", "Al", "Al", "Al", "Al", "Al", "Al", "Al", "Ni", "Ni", "Ni", "Ni", "Ni", "Ni", "Ni", "Al", "Al", "Al", "Al", "Al", "Al", "Al", "Ni", "Ni", "Ni", "Ni", "Ni", "Ni", "Ni", "Al", "Al", "Al", "Al", "Al", "Al", "Al", "Ni", "Ni", "Ni", "Ni", "Ni", "Ni", "Ni", "Al", "Al", "Al", "Al", "Al", "Al", "Al", "Ni", "Ni", "Ni", "Ni", "Ni", "Ni", "Ni"], "positions_angstrom": [[-8.742, 0.726, 5.502], [-9.992, 2.892, 5.502], [-11.242, 5.057, 5.502], [-6.241, 0.726, 5.502], [-7.491, 2.892, 5.502], [-8.742, 5.057, 5.502], [-3.741, 0.726, 5.502], [-4.991, 2.892, 5.502], [-6.241, 5.057, 5.502], [-1.24, 0.726, 5.502], [-2.49, 2.892, 5.502], [-3.741, 5.057, 5.502], [-11.242, 0.726, 5.502], [-12.492, 2.892, 5.502], [-1.24, 5.057, 5.502], [-9.992, 1.448, 5.5], [-11.242, 3.614, 5.5], [-12.492, 5.779, 5.5], [-7.491, 1.448, 5.5], [-8.742, 3.614, 5.5], [-9.992, 5.779, 5.5], [-4.991, 1.448, 5.5], [-6.241, 3.614, 5.5], [-7.491, 5.779, 5.5], [-2.49, 1.448, 5.5], [-3.741, 3.614, 5.5], [-4.991, 5.779, 5.5], [-12.492, 1.448, 5.5], [-1.24, 3.614, 5.5], [-2.49, 5.779, 5.5], [-10.002, 1.444, 8.813], [-11.252, 3.609, 8.813], [-12.503, 5.775, 8.813], [-7.502, 1.444, 8.813], [-8.752, 3.609, 8.813], [-10.002, 5.775, 8.813], [-5.001, 1.444, 8.813], [-6.251, 3.609, 8.813], [-7.502, 5.775, 8.813], [-2.5, 1.444, 8.813], [-3.751, 3.609, 8.813], [-5.001, 5.775, 8.813], [-12.503, 1.444, 8.813], [-1.25, 3.609, 8.813], [-2.5, 5.775, 8.813], [-8.752, 0.722, 8.813], [-10.002, 2.887, 8.813], [-11.252, 5.053, 8.813], [-6.251, 0.722, 8.813], [-7.502, 2.887, 8.813], [-8.752, 5.053, 8.813], [-3.751, 0.722, 8.813], [-5.001, 2.887, 8.813], [-6.251, 5.053, 8.813], [-1.25, 0.722, 8.813], [-2.5, 2.887, 8.813], [-3.751, 5.053, 8.813], [-11.252, 0.722, 8.813], [-12.502, 2.887, 8.813], [-1.25, 5.053, 8.813], [-8.75, 0.721, 12.23], [-10.001, 2.886, 12.231], [-11.251, 5.052, 12.231], [-6.25, 0.721, 12.227], [-7.5, 2.886, 12.228], [-8.75, 5.052, 12.229], [-3.75, 0.721, 12.225], [-5.0, 2.886, 12.225], [-6.25, 5.052, 12.226], [-1.249, 0.721, 12.227], [-2.499, 2.886, 12.226], [-3.75, 5.052, 12.225], [-11.251, 0.721, 12.23], [-12.501, 2.886, 12.229], [-1.249, 5.052, 12.228], [-10.001, 1.443, 12.232], [-11.251, 3.608, 12.232], [-12.501, 5.774, 12.231], [-7.5, 1.443, 12.229], [-8.75, 3.608, 12.231], [-10.001, 5.774, 12.232], [-5.0, 1.443, 12.226], [-6.25, 3.608, 12.227], [-7.5, 5.774, 12.228], [-2.499, 1.443, 12.226], [-3.75, 3.608, 12.226], [-5.0, 5.774, 12.225], [-12.501, 1.443, 12.23], [-1.249, 3.608, 12.229], [-2.499, 5.774, 12.228], [-10.002, 1.444, 15.646], [-11.252, 3.61, 15.654], [-12.502, 5.774, 15.652], [-7.501, 1.444, 15.646], [-8.752, 3.609, 15.655], [-10.003, 5.775, 15.653], [-5.002, 1.443, 15.627], [-6.251, 3.609, 15.633], [-7.501, 5.776, 15.642], [-2.5, 1.444, 15.628], [-3.75, 3.609, 15.632], [-5.002, 5.774, 15.63], [-12.503, 1.442, 15.645], [-1.251, 3.608, 15.644], [-2.501, 5.774, 15.633], [-8.752, 0.722, 15.651], [-10.002, 2.887, 15.648], [-11.253, 5.053, 15.65], [-6.252, 0.722, 15.63], [-7.501, 2.888, 15.646], [-8.752, 5.053, 15.661], [-3.751, 0.721, 15.629], [-5.001, 2.887, 15.63], [-6.252, 5.053, 15.63], [-1.25, 0.721, 15.628], [-2.5, 2.887, 15.628], [-3.751, 5.052, 15.63], [-11.252, 0.721, 15.646], [-12.502, 2.886, 15.656], [-1.251, 5.052, 15.65], [-8.048, 10.176, 19.359], [-8.938, 5.535, 19.348], [-11.082, 7.392, 19.357], [-14.119, 4.612, 19.353], [-13.229, 9.25, 19.35], [-16.263, 6.467, 19.362], [-5.904, 8.322, 19.358], [-4.206, 4.146, 19.566], [-6.352, 6.001, 19.564], [-8.491, 7.855, 19.564], [-11.527, 5.072, 19.56], [-10.641, 9.713, 19.562], [-13.673, 6.931, 19.565], [-15.818, 8.789, 19.564], [-5.279, 5.074, 21.477], [-7.421, 6.93, 21.478], [-9.566, 8.786, 21.476], [-12.6, 6.002, 21.476], [-10.458, 4.146, 21.476], [-14.745, 7.859, 21.477], [-16.888, 9.715, 21.478], [-6.976, 9.25, 21.488], [-7.87, 4.61, 21.487], [-10.01, 6.465, 21.486], [-14.298, 10.179, 21.486], [-12.156, 8.322, 21.486], [-15.189, 5.538, 21.488], [-4.832, 7.394, 21.488], [-8.046, 10.179, 23.498], [-8.939, 5.538, 23.498], [-11.083, 7.395, 23.498], [-14.119, 4.61, 23.498], [-13.226, 9.251, 23.498], [-16.262, 6.467, 23.498], [-5.903, 8.323, 23.498], [-4.206, 4.146, 23.498], [-6.35, 6.003, 23.498], [-8.493, 7.859, 23.498], [-11.529, 5.074, 23.498], [-10.636, 9.715, 23.498], [-13.672, 6.931, 23.498], [-15.816, 8.787, 23.498], [-5.278, 5.074, 25.518], [-7.421, 6.931, 25.518], [-9.564, 8.787, 25.518], [-12.601, 6.003, 25.518], [-10.458, 4.146, 25.518], [-14.744, 7.859, 25.518], [-16.887, 9.715, 25.518], [-6.975, 9.251, 25.518], [-7.868, 4.61, 25.518], [-10.011, 6.467, 25.518], [-14.298, 10.179, 25.518], [-12.154, 8.323, 25.518], [-15.191, 5.538, 25.518], [-4.831, 7.395, 25.518]]}, "notes_on_the_results": {"warnings": ["The ceramic's top, from which the height is taken, is at its highest N, and 0.27 Å above the bare face's. Of the atoms in its outer 1 Å, 15 of 15 N have risen by 0.24 to 0.27 Å and 15 of 15 B have risen by 0.24 to 0.27 Å."]}, "run_times": ["search of a film's placings with PET-MAD (176 atoms): 203 s on 16 vCPUs (AMD EPYC).", "r²SCAN+rVV10 relaxation of a slab, 5 runs (56 to 176 atoms): 39 to 834 s each on 16 vCPUs (AMD EPYC, Intel Xeon).", "r²SCAN+rVV10 levels of a slab (176 atoms): 61 s on 16 vCPUs (AMD EPYC)."]}